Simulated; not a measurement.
{"formula": "La2AuGe2", "space_group": "C2/m", "property": "Bader charges", "method": {"name": "r²SCAN, with Bader's analysis of the density", "program": "our DFT code", "known_error": "In our tests on over 100 crystals, our DFT code's and VASP's mean charges of an element differed by 0.01 e in the median, and by about 0.3 e at most, in perchlorates, where our DFT code's match a calculation with all the electrons."}, "notes": ["Sites are numbered by element in the order of the structure's list, and are given only where an element's atoms differ by 0.05 e or more.", "A Bader charge is not an oxidation state: in a salt it's usually smaller, and in an alloy it also counts how the atoms share the space.", "Our own script averages the atoms' charges, and gives any maximum of the density on a bond between two like atoms of a non-metal or metalloid to those atoms.", "Electrons between the atoms, as in an electride, count as an atom's unless the density has a maximum there.", "The values leave out spin–orbit coupling.", "The remaining notes are on the crystal's structure and ground state.", "r²SCAN can give a metal moments that are too large, or that the real one lacks, and can choose the wrong order."], "caution": "The crystal's structure or ground state is in some doubt; see the notes after the results.", "structure": {"cell": {"a": 11.37, "b": 4.517, "c": 11.26, "beta": 118.91}, "sites": [["La", "4i", 0.1003, 0, 0.4054], ["La", "4i", 0.289, 0, 0.8467], ["Au", "4i", 0.4402, 0, 0.1845], ["Ge", "4i", 0.0527, 0, 0.9254], ["Ge", "4i", 0.3819, 0, 0.389]], "relaxed_in": "r²SCAN", "starting_structure": "a calculated one from the Alexandria database"}, "values": {"mean_charges_e": {"La": 1.45, "Au": -1.12, "Ge": -0.89}, "charges_of_unlike_sites_e": {"La1": 1.33, "La2": 1.57, "Ge1": -0.61, "Ge2": -1.16}, "mean_basin_volumes_Å3": {"La": 24.1, "Au": 26.8, "Ge": 25.8}}, "ground_state": {"method": "r²SCAN", "program": "our DFT code", "energy_above_hull_meV_per_atom": 43, "magnetic_order": "antiferromagnetic", "kind_of_order_is_decided_in_this_method": false}, "notes_on_the_results": {"notes": ["The remaining notes are on the crystal's structure and ground state.", "The magnetic order is undecided, since the lowest states are too close to rank with confidence."]}, "run_times": {"this_property": ["Our DFT code, r²SCAN single point with Bader charges (20 atoms, 256 k-points, spin-polarised): 2.3 min on 16 vCPUs (AMD EPYC)."]}}